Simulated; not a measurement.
{"formula": "CdGe0.75Si0.25As2", "space_group": "I-42d", "property": "random alloy", "of": {"alloy": "CdGe1-xSixAs2", "x": 0.25}, "method": {"name": "r²SCAN+rVV10 on a special quasirandom cell of 96 atoms, at 0 K and without the entropy of mixing; the gap is HSE06's without spin–orbit coupling, self-consistent on one k-point, plus what a dense mesh adds in the end members, and with degenerate band edges averaged", "program": "The DFT code, and icet 4.0 for the arrangement", "known_error": "In our tests on 14 alloys of tetrahedral semiconductors, the gap (with spin–orbit coupling, where that was calculated) was on average 0.2 eV narrower than the measured one (mostly at low temperature); outside the nitrides the bowing was on average 0.1 eV off, and usually too small; and six alloys' interaction parameters lay on average 0.03 eV from those fitted to phase diagrams, usually above."}, "notes": ["The distances are means over each shared site's 4 nearest atoms."], "structure": {"cell": {"a": 5.942, "c": 11.15}, "sites": [["Cd", "4a", 0, 0, 0], [{"Ge": 0.75, "Si": 0.25}, "4b", 0, 0, 0.5], ["As", "8d", 0.2813, 0.25, 0.125]], "relaxed_in": "r²SCAN+rVV10", "starting_structure": "one between the relaxed CdGeAs2 and CdSiAs2, both begun in the structure of CdGeAs2, which is a calculated one from the Materials Project"}, "values": {"band_gap_eV": 0.75, "band_gap_with_spin_orbit_eV": null, "gap_type": "direct", "valence_top_at": "Γ", "conduction_bottom_at": "Γ", "bowing_at_this_x_eV": 0.12, "end_members_gaps_in_this_structure_eV": {"CdGeAs2": 0.52, "CdSiAs2": 1.51}, "mixing_energy_meV_per_atom": 0.6, "interaction_parameter_eV_per_shared_site": 0.013, "formation_energy_eV_per_atom": -0.146, "density_g_per_cm3": 5.46, "volume_Å3_per_atom": 24.6, "volume_above_vegards_law_percent": 0.0, "mean_nearest_neighbour_distances_Å": {"Ge–As": 2.43, "Si–As": 2.36}}, "ground_state": {"method": "r²SCAN+rVV10", "program": "dft", "energy_above_hull_meV_per_atom": 1}, "notes_on_the_results": {"notes": ["The gap with spin–orbit coupling has no value, since an end member's gap in r²SCAN+rVV10 is too narrow for the coupling's change to be told. Taken as it stands, the coupling's change of −0.05 eV would give 0.70 eV.", "The structure is the supercell's average, in CdGeAs2's symmetry, and the atoms lie up to 0.08 Å from its sites. A learned potential took the relaxation's first steps, and DFT finished it.", "The formation energy is relative to hcp Cd, diamond Ge, diamond Si and grey As."]}, "run_times": {"this_property": ["r²SCAN+rVV10 single point, 5 runs (8 atoms): from 4 s (75 k-points, light settings) to 9 s (256 k-points) on 4 vCPUs (AMD EPYC), summing to 35 s.", "r²SCAN+rVV10 relaxation (8 atoms, 200 k-points, 5 steps): 9 s on 16 vCPUs (AMD EPYC).", "r²SCAN+rVV10 single point with band energies, 3 runs (8 atoms, 147 k-points): from 8 s (bands at 3 k-points) to 13 s (bands at 70 k-points) on 4 vCPUs (AMD EPYC), summing to 30 s.", "The learned potential PET-MAD, first guess at the structure, which DFT may not use (8 atoms): 17 s on 4 vCPUs (AMD EPYC).", "r²SCAN+rVV10 single point, 4 runs (8 atoms): from 10 s (75 k-points, spin-polarised) to 14 s (96 k-points) on 4 vCPUs (AMD EPYC), summing to 49 s.", "r²SCAN+rVV10 relaxation (8 atoms, 75 k-points, 5 steps): 12 s on 4 vCPUs (AMD EPYC).", "r²SCAN+rVV10 relaxation (96 atoms, 2×2×2 k-mesh, 4 steps): 2.3 min on 16 vCPUs (AMD EPYC).", "r²SCAN+rVV10 single point with band energies, 4 runs (8 atoms): from 8 s (12 k-points, bands at 4 k-points) to 14 s (75 k-points, bands at 38 k-points) on 4 vCPUs (AMD EPYC), summing to 42 s.", "r²SCAN+rVV10 single point with band energies (96 atoms, 1 k-point, bands at 1 k-point): 33 s on 16 vCPUs (AMD EPYC).", "The learned potential PET-MAD, relaxations of the shaken end members, with the choice of their supercell (96 atoms): 53 s on 4 vCPUs (AMD EPYC).", "HSE06 single point with band energies, 4 runs (8 atoms, bands at 4 k-points): from 17 s (12 k-points) to 27 s (75 k-points) on 16 vCPUs (AMD EPYC), summing to 94 s.", "icet and the learned potential PET-MAD, search for a special quasirandom structure, and its relaxation to start DFT from (96 atoms): 68 s on 4 vCPUs (AMD EPYC).", "r²SCAN+rVV10+SOC single point with band energies, 2 runs (8 atoms, 12 k-points, bands at 4 k-points): 23 to 24 s each on 4 vCPUs (AMD EPYC).", "HSE06 single point with unfolded bands (96 atoms, 1 k-point, bands at 1 k-point): 29 min on 32 vCPUs (AMD EPYC).", "Together these used 17 vCPU-hours.", "Its runs, timed or not, include those on its pure end members."]}}